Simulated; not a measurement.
{"formula": "GaAl3P4", "space_group": "P-43m", "property": "a dopant's or impurity's charge states, levels and formation energy", "of": {"defect": "As on Ga's site"}, "series": ["Guests on Ga's site in GaAl3P4 (P-43m)", "As on Ga's site in different crystals"], "results": {"r²SCAN": {"method": {"name": "r²SCAN supercell at one k-point, searched from several starting structures in PBEsol, corrected for its size, and set against HSE06's band edges, with the energies of the states that are stable or nearly so from a larger supercell of 96 atoms", "program": "VASP 6.6.1 for the supercells and the alignment of the band edges, and our DFT code for the host's permittivities, gap in HSE06 and competing phases, with our own scripts for the search, the relaxations and the size correction", "known_error": "As it's run here, against 16 measured levels of s and p elements on a site (12 in Si or Ge), this method was 0.09 eV off on average, or 7% of the gap (34% at worst), where guessing mid-gap is 31% off. That passed our mark. It gave no value for 2 more. The tests of the method as it's run here weren't blind: the calculation, and our rules for which values count, were refined after results on those cases had been seen, though nothing was fitted to them. Formation energies were checked only for 8 interstitial 3d metals in Si, and were 0.43 eV (16%) from measured ones on average, and mostly too low.", "formation_energies": "They are VASP's, all raised by 0.01 eV, which is our DFT code's difference from it on single points at a charge of +1, each with its own elements. That is because VASP's PAW files here are lighter."}, "values": {"host_band_gap_in_HSE06_eV": 2.31, "stable_charges": [2, 1, 0], "transition_levels": [{"charges": "+2/+1", "above_valence_band_eV": 0.8, "below_conduction_band_eV": 1.51}, {"charges": "+1/0", "above_valence_band_eV": 1.3, "below_conduction_band_eV": 1.01}], "formation_energy_with_fermi_level_at_valence_band_top_eV": {"+2": -0.47, "+1": 0.33, "0": 1.63, "-1": 4.03, "-2": 6.56}, "formation_energy_with_fermi_level_in_mid_gap_eV": 1.48, "growth_for_these_energies": {"favours_the_defect": "most", "chemical_potentials_from_elements_at_0_K_eV": {"As": 0.0, "Ga": -1.05}, "in_equilibrium_with": ["elemental As", "elemental P", "solid GaP from the Materials Project"]}, "unpaired_electrons": {"+2": 0, "+1": 1, "0": 0}, "capture_of_a_carrier": {"charge_before": 0, "captures": "hole", "zero_phonon_line_eV": 1.3, "relaxation_energy_eV": 0.18, "mean_phonon_energy_meV": 41, "huang_rhys_factor": 4.3, "classical_barrier_to_nonradiative_capture_eV": 1.79, "emission_peak_if_radiative_eV": 1.12, "emission_width_at_300_K_eV": 0.25}}, "bader_charges": {"method": "Bader's partition of r²SCAN's density in our DFT code, on VASP's structures and spins, in units of e. They are usually much smaller than formal charges.", "by_the_cell's_charge": {"+2": {"guest": 0.29, "atom_that_it_replaces": 0.93, "nearest_neighbours": [{"element": "P", "count": 4, "mean_charge": -1.42, "in_the_perfect_crystal": -1.89}]}, "+1": {"guest": 0.35, "atom_that_it_replaces": 0.93, "nearest_neighbours": [{"element": "P", "count": 4, "mean_charge": -1.59, "in_the_perfect_crystal": -1.89}]}, "0": {"guest": 0.38, "atom_that_it_replaces": 0.93, "nearest_neighbours": [{"element": "P", "count": 4, "mean_charge": -1.75, "in_the_perfect_crystal": -1.89}]}}}, "second_code": {"method": "Our DFT code repeated the stable states in r²SCAN as single points on VASP's structures and spins, with its own PAW files and its own energies of the elements. It then searched each for a lower electronic state, with the spin free and the atoms held. The structures, the band edges, any change in a larger supercell and any hydrogen-like estimate are taken from the first calculation, so those aren't checked.", "levels_above_valence_band": {"(+2/+1)": {"VASP_eV": 0.8, "dft_eV": 0.81, "difference_as_percent_of_the_gap": 0.6}, "(+1/0)": {"VASP_eV": 1.3, "dft_eV": 1.31, "difference_as_percent_of_the_gap": 0.4}}, "formation_energy_from_the_elements_in_mid_gap": {"VASP_eV": 2.52, "dft_eV": 2.53, "difference_as_percent": 0.4}, "search_by_charge": {"+2": "It found no state more than 0.05 eV lower.", "+1": "It found no state more than 0.05 eV lower.", "0": "It found no state more than 0.05 eV lower."}}, "g0w0": {"method": "Our DFT code ran G₀W₀ from r²SCAN, without spin–orbit coupling, on the host's own cell, with a k-mesh of 3×3×3, and on the defect's closed shells, with the supercell's 48 sites and one k-point. A closed shell's quasiparticle gives the level with the atoms held, and our own code corrects that for the cell's size, taking its charge as a point. VASP's energy of the relaxation that follows is added where an electron leaves, and subtracted where one arrives. A level that takes several electrons at once is the mean of its steps. These levels weren't converged in the cell's size or checked against measurements, and a d or f level can depend strongly on the functional from which G₀W₀ starts.", "host's_gap_eV": 2.62, "levels": {"(+2/+1)": {"r²SCAN's_level_as_percent_of_HSE06's_gap": 35, "G₀W₀'s_level_above_its_valence_band_eV": 0.99, "as_percent_of_its_gap": 38, "steps": [{"from_charge": 2, "to_charge": 1, "G₀W₀'s_level_with_the_atoms_held_eV": 1.27, "r²SCAN's_relaxation_energy_eV": 0.24, "change_in_a_larger_supercell_eV": -0.04}]}, "(+1/0)": {"r²SCAN's_level_as_percent_of_HSE06's_gap": 56, "G₀W₀'s_level_above_its_valence_band_eV": 1.45, "as_percent_of_its_gap": 56, "steps": [{"from_charge": 0, "to_charge": 1, "G₀W₀'s_level_with_the_atoms_held_eV": 1.3, "r²SCAN's_relaxation_energy_eV": 0.18, "change_in_a_larger_supercell_eV": -0.02}]}}}}, "HSE06": {"method": {"name": "HSE06 supercell at one k-point, with the atoms relaxed from where r²SCAN left them after a search in PBEsol, and corrected for its size, with r²SCAN's changes of energy in a larger supercell of 96 atoms", "program": "Our DFT code, after the semilocal runs in VASP 6.6.1, with our own scripts for the search, the relaxations and the size correction", "known_error": "As it's run here, against 18 measured levels of s and p elements on a site (13 in Si or Ge), this method was 0.08 eV off on average, or 9% of the gap (36% at worst), and mostly too high, where guessing mid-gap is 32% off. That passed our mark. The tests of the method as it's run here weren't blind: the calculation, and our rules for which values count, were refined after results on those cases had been seen, though nothing was fitted to them."}, "values": {"host_band_gap_eV": 2.31, "stable_charges": [2, 1, 0], "transition_levels": [{"charges": "+2/+1", "above_valence_band_eV": 0.89, "below_conduction_band_eV": 1.41}, {"charges": "+1/0", "above_valence_band_eV": 1.33, "below_conduction_band_eV": 0.97}], "capture_of_a_carrier": {"charge_before": 0, "captures": "hole", "zero_phonon_line_eV": 1.33, "relaxation_energy_eV": 0.19, "mean_phonon_energy_meV": 44, "huang_rhys_factor": 4.4, "classical_barrier_to_nonradiative_capture_eV": 1.72, "emission_peak_if_radiative_eV": 1.14, "emission_width_at_300_K_eV": 0.26}}}, "DD-RSH-CAM": {"method": {"name": "DD-RSH-CAM supercell at one k-point, with the atoms relaxed from where r²SCAN left them after a search in PBEsol, and corrected for its size, with r²SCAN's changes of energy in a larger supercell of 96 atoms", "program": "Our DFT code, after the semilocal runs in VASP 6.6.1, with our own scripts for the search, the relaxations and the size correction", "known_error": "As it's run here, against 16 measured levels of s and p elements on a site (13 in Si or Ge), this method was 0.10 eV off on average, or 10% of the gap (42% at worst), and mostly too high, where guessing mid-gap is 31% off. That passed our mark. It gave no value for 2 more. The tests of the method as it's run here weren't blind: the calculation, and our rules for which values count, were refined after results on those cases had been seen, though nothing was fitted to them."}, "values": {"host_band_gap_eV": 2.46, "stable_charges": [2, 1, 0], "transition_levels": [{"charges": "+2/+1", "above_valence_band_eV": 1.04, "below_conduction_band_eV": 1.42}, {"charges": "+1/0", "above_valence_band_eV": 1.48, "below_conduction_band_eV": 0.98}], "capture_of_a_carrier": {"charge_before": 2, "captures": "electron", "zero_phonon_line_eV": 1.42, "relaxation_energy_eV": 0.22, "mean_phonon_energy_meV": 43, "huang_rhys_factor": 5.2, "classical_barrier_to_nonradiative_capture_eV": 1.6, "emission_peak_if_radiative_eV": 1.2, "emission_width_at_300_K_eV": 0.28}}}}, "agreement": "The functionals r²SCAN, HSE06 and DD-RSH-CAM agree that this defect can turn positive (a donor level), and that it is stable at a charge of +2, +1 and 0. A level counts here however deep it is, and needn't dope the crystal. Of the levels that can be compared, (+2/+1) differs most: r²SCAN, HSE06 and DD-RSH-CAM put it 35%, 39% and 42% of the way up their gaps, and differ by 7% of the gap. These results aren't independent: the hybrids start from r²SCAN's structures and spins, or from each other's, and try no other charge, and r²SCAN takes HSE06's band edges.", "formation_energy_from_the_elements_in_mid_gap": {"about": "The guest comes from its element at 0 K, and any atom that it replaces returns to its own, so no compound limits their chemical potentials. The Fermi level is in the middle of HSE06's gap, and each method has its own lowest charge there. The elements have r²SCAN's structures and magnetic orders in each method, but for weak moments and moves worth under 0.05 eV, and any change that r²SCAN found in a larger supercell is added in each. Unless it's noted otherwise, the r²SCAN and rev-vdW-DF2 values are VASP's, shifted by our DFT code's difference from it on single points in r²SCAN. The HSE06 value comes from the same code and supercells as its levels, with no dispersion forces. The rev-vdW-DF2 value comes from single points in VASP on r²SCAN's structures and spins, at each charge within 0.5 eV of the lowest in r²SCAN. HSE06's and rev-vdW-DF2's formation energies haven't been checked against measurements.", "r²SCAN": {"program": "VASP, shifted towards our DFT code", "charge": 1, "energy_eV": 2.53}, "HSE06": {"program": "our DFT code", "charge": 1, "energy_eV": 2.59, "by_charge_with_fermi_level_at_valence_band_top_eV": {"+2": 0.55, "+1": 1.44, "0": 2.77}}, "rev-vdW-DF2": {"program": "VASP, shifted towards our DFT code", "charge": 1, "energy_eV": 2.24}, "agreement": {"on_the_sign": "they agree", "spread_eV": 0.35, "spread_as_percent_of_the_mean_size": 14}}, "explaining_quantities": {"about": "These are for the first supercell, and the charges that came out stable, except those whose energy is only an estimate. Each functional relaxes from the last one's structure, and stops once it's predicted to gain under 8 meV more (16 in r²SCAN, after its first step), so distances may be a few hundredths of an Å off its own minimum, or still the last one's. One k-point can split bonds that should be equal, by as much as 6% for a soft centre in a narrow gap, and so a splitting of that size doesn't show a real distortion. A guest's move off its site may be false too. Orbitals are Kohn–Sham ones at the supercell's one k-point, which misses the band edges, and count from that functional's own valence-band top with no correction for the cell's charge, so they aren't transition levels. The nearest atoms needn't all be bonded.", "host_band_edges_on_r²SCAN's_structure_with_the_mean_potentials_aligned": {"r²SCAN": {"valence_band_top_eV": 0.0, "conduction_band_bottom_eV": 1.94}, "HSE06": {"valence_band_top_eV": -0.29, "conduction_band_bottom_eV": 2.02}}, "host_static_permittivity_in_r²SCAN_principal_values": [10.0, 10.0, 10.0], "r²SCAN": {"moments_and_shares": "within VASP's atomic spheres", "nearest_atoms_of_the_replaced_atom_Å": {"P": [2.37, 2.37, 2.37, 2.37]}, "by_charge": {"+2": {"no_atom_moved_in_this_functional": true, "nearest_atoms_Å": {"P": [2.35, 2.35, 2.35, 2.36]}, "guest_off_its_site_Å": 0.0, "largest_move_of_a_host_atom_Å": 0.07, "the_cell's_moment_μB": 0, "highest_filled_orbital": {"eV": -0.63, "percent_on_the_guest": 0}, "lowest_empty_orbital": {"eV": 1.12, "percent_on_the_guest": 25}}, "+1": {"no_atom_moved_in_this_functional": true, "nearest_atoms_Å": {"P": [2.42, 2.42, 2.42, 2.42]}, "guest_off_its_site_Å": 0.01, "largest_move_of_a_host_atom_Å": 0.06, "the_cell's_moment_μB": 1, "moment_on_the_guest_μB": 0.08, "highest_filled_orbital": {"eV": 0.9, "percent_on_the_guest": 23}, "lowest_empty_orbital": {"eV": 1.31, "percent_on_the_guest": 24}}, "0": {"nearest_atoms_Å": {"P": [2.5, 2.51, 2.51, 2.51]}, "guest_off_its_site_Å": 0.01, "largest_move_of_a_host_atom_Å": 0.14, "the_cell's_moment_μB": 0, "highest_filled_orbital": {"eV": 1.09, "percent_on_the_guest": 22}, "lowest_empty_orbital": {"eV": 2.12, "percent_on_the_guest": 20}}}}, "HSE06": {"moments_and_shares": "Hirshfeld's and Voronoi's, in our DFT code", "nearest_atoms_of_the_replaced_atom_Å": {"P": [2.37, 2.37, 2.37, 2.37]}, "by_charge": {"+2": {"nearest_atoms_Å": {"P": [2.35, 2.35, 2.35, 2.35]}, "guest_off_its_site_Å": 0.01, "largest_move_of_a_host_atom_Å": 0.07, "the_cell's_moment_μB": 0, "highest_filled_orbital": {"eV": -0.67, "percent_on_the_guest": 0}, "lowest_empty_orbital": {"eV": 1.66, "percent_on_the_guest": 13}}, "+1": {"no_atom_moved_in_this_functional": true, "nearest_atoms_Å": {"P": [2.42, 2.42, 2.42, 2.42]}, "guest_off_its_site_Å": 0.01, "largest_move_of_a_host_atom_Å": 0.06, "the_cell's_moment_μB": 1, "moment_on_the_guest_μB": 0.1, "highest_filled_orbital": {"eV": 1.07, "percent_on_the_guest": 12}, "lowest_empty_orbital": {"eV": 1.77, "percent_on_the_guest": 12}}, "0": {"nearest_atoms_Å": {"P": [2.49, 2.49, 2.5, 2.5]}, "guest_off_its_site_Å": 0.0, "largest_move_of_a_host_atom_Å": 0.13, "the_cell's_moment_μB": 0, "highest_filled_orbital": {"eV": 1.23, "percent_on_the_guest": 12}, "lowest_empty_orbital": {"eV": 2.52, "percent_on_the_guest": 10}}}}, "DD-RSH-CAM": {"moments_and_shares": "Hirshfeld's and Voronoi's, in our DFT code", "nearest_atoms_of_the_replaced_atom_Å": {"P": [2.38, 2.38, 2.38, 2.38]}, "by_charge": {"+2": {"nearest_atoms_Å": {"P": [2.34, 2.34, 2.34, 2.35]}, "guest_off_its_site_Å": 0.01, "largest_move_of_a_host_atom_Å": 0.07, "the_cell's_moment_μB": 0, "highest_filled_orbital": {"eV": -0.66, "percent_on_the_guest": 0}, "lowest_empty_orbital": {"eV": 1.91, "percent_on_the_guest": 12}}, "+1": {"no_atom_moved_in_this_functional": true, "nearest_atoms_Å": {"P": [2.43, 2.43, 2.43, 2.43]}, "guest_off_its_site_Å": 0.01, "largest_move_of_a_host_atom_Å": 0.06, "the_cell's_moment_μB": 1, "moment_on_the_guest_μB": 0.1, "highest_filled_orbital": {"eV": 1.09, "percent_on_the_guest": 12}, "lowest_empty_orbital": {"eV": 1.98, "percent_on_the_guest": 12}}, "0": {"nearest_atoms_Å": {"P": [2.48, 2.49, 2.49, 2.49]}, "guest_off_its_site_Å": 0.01, "largest_move_of_a_host_atom_Å": 0.11, "the_cell's_moment_μB": 0, "highest_filled_orbital": {"eV": 1.28, "percent_on_the_guest": 12}, "lowest_empty_orbital": {"eV": 2.7, "percent_on_the_guest": 10}}}}}, "structure": {"host": {"relaxed_in": "r²SCAN", "relaxed_by": "our DFT code", "cell": {"a": 5.473}, "sites": [["Ga", "1a", 0, 0, 0], ["Al", "3c", 0, 0.5, 0.5], ["P", "4e", 0.2502, 0.2502, 0.2502]], "starting_structure": "an ordered model of a disordered alloy, made by putting other elements into a structure from the Materials Project or the Crystallography Open Database and relaxing it with the learned potential PET-OMat"}, "defect_in_r²SCAN": {"supercell_vectors_Å": [[-5.473, -5.473, 5.473], [-5.473, 5.473, 5.473], [-5.473, 0.0, -10.945]], "the_16_nearest_atoms_from_the_guest_by_charge_Å": {"+2": [["P", -1.36, -1.35, 1.36], ["P", 1.37, 1.36, 1.35], ["P", -1.36, 1.36, -1.36], ["P", 1.37, -1.35, -1.36], ["Al", 0.06, -2.74, 2.74], ["Al", -0.06, -2.74, -2.75], ["Al", 2.76, -2.74, 0.06], ["Al", -2.75, -2.74, -0.06], ["Al", -0.04, 2.75, 2.76], ["Al", 0.04, 2.75, -2.76], ["Al", -2.75, 0.06, 2.76], ["Al", 2.76, -0.05, 2.75], ["Al", -2.76, 2.75, 0.04], ["Al", -2.76, -0.05, -2.75], ["Al", 2.76, 2.75, -0.05], ["Al", 2.76, 0.06, -2.76]], "+1": [["P", -1.4, -1.4, 1.4], ["P", 1.4, 1.4, 1.4], ["P", 1.4, -1.4, -1.4], ["P", -1.4, 1.4, -1.4], ["Al", -0.04, -2.74, -2.75], ["Al", 0.04, -2.75, 2.75], ["Al", -2.75, 0.03, 2.75], ["Al", -0.02, 2.75, 2.75], ["Al", -2.76, -2.75, -0.04], ["Al", 2.76, -2.75, 0.03], ["Al", 0.03, 2.75, -2.76], ["Al", -2.76, 2.75, 0.02], ["Al", 2.76, -0.03, 2.75], ["Al", 2.76, 0.03, -2.75], ["Al", -2.76, -0.02, -2.76], ["Al", 2.76, 2.75, -0.03]], "0": [["P", 1.44, -1.45, -1.45], ["P", -1.44, -1.45, 1.44], ["P", -1.45, 1.45, -1.45], ["P", 1.45, 1.46, 1.45], ["Al", -2.76, 0.01, 2.74], ["Al", 2.76, 0.01, -2.75], ["Al", 0.01, -2.76, 2.75], ["Al", 0.0, 2.76, 2.75], ["Al", 2.76, -2.75, 0.0], ["Al", -0.01, -2.75, -2.76], ["Al", 2.76, 0.0, 2.76], ["Al", 0.01, 2.76, -2.76], ["Al", -2.75, 0.0, -2.76], ["Al", -2.76, -2.76, -0.01], ["Al", -2.76, 2.76, 0.0], ["Al", 2.76, 2.77, -0.01]]}}}, "notes": {"on all the methods": ["Charges from +2 to −2 were calculated, in a supercell of 48 atoms whose images lie 9.5 Å apart. There, at one mean-value k-point, away from Γ, VASP relaxed 65 defect structures with PBEsol, and then, with r²SCAN, the best at each charge that the defect held. A relaxation stops, often at its first step in the second functional, once it is predicted to gain under 4 meV more in the first or 8 meV in the second (16 after its first step), and that gain is counted. One that runs out of steps may have up to 50 meV left. The size correction (after Kumagai and Oba) uses a static permittivity of 10.0. Of the structures in PBEsol, 44 began from random distortions, at charges of +2, +1, 0, −1 and −2. Where PBEsol left other forms near the best there, the lowest few were relaxed in r²SCAN too. Last, three in PBEsol began from the best structure of a nearby charge. That stage found no clearly lower state that is counted.", "Only the nearest neighbours are listed, so longer bonds may be left out.", "Every value leaves out spin–orbit coupling, which in r²SCAN narrows the host's gap by 0.02 eV (1%).", "The host was relaxed with its symmetry kept. On a coarser k-mesh that both codes took, VASP's gap with the supercell's PAW files differs from our DFT code's in HSE06 by +0.003 eV (+0.1%), and in DD-RSH-CAM by +0.009 eV (+0.4%).", "DD-RSH-CAM's share of exact exchange comes from the electronic permittivity in r²SCAN, and wasn't made self-consistent. Fitted to the screening in the random-phase approximation on r²SCAN's bands, its inverse range is 1.24 Å⁻¹.", "The search can still miss a lower structure. In 91 settled defects of a random sample, twelve further random starting structures at each charge that they held lowered the least energy at some Fermi level by over 0.1 eV in 11, in r²SCAN's first supercell. The median of those falls was 0.4 eV (17% of the gap), and the largest 1.9 eV. Counting unstable charges too, 27 of 424 states fell by over 0.1 eV. This record's values include no such further random structures.", "To scale any error here, 0.1 eV is 4.3% of this crystal's gap in HSE06. The tests and other runs of ours that the methods' notes cite mostly used earlier builds of the programs."], "on r²SCAN": ["Aligned by the mean electrostatic potential, HSE06's valence-band top lies 0.29 eV below r²SCAN's, and its conduction-band bottom 0.08 eV above r²SCAN's, whose gap is 1.94 eV with the supercell's settings. Unless it is said below, a deep level stays put while those edges move, so its depth changes by that edge's shift.", "With r²SCAN, VASP also relaxed the states that are stable or nearly so in a larger supercell, of 96 atoms whose images lie 13.4 Å apart, and corrected them likewise. That changed their energies by +0.01 eV at +2, −0.03 eV at +1, −0.05 eV at 0, −0.05 eV at −1 and +0.03 eV at −2. The results include those changes, while the structures and the relaxation that follows a capture are the first cell's. Any other charge takes the change of the nearest one that was repeated. Counting from the valence-band top, the first cell alone gave (+2/+1) at 0.84 eV; (+1/0) at 1.32 eV.", "No negative state was found to be stable in the gap (though the crossing (0/−1) lies only 0.09 eV inside the conduction band).", "At a charge of +2, it has 4 P at 2.35 Å, where Ga had 4 P at 2.37 Å. At a charge of +1, with one unpaired electron and 78% of the atoms' spin on four P and one As, it has 4 P at 2.42 Å, where Ga had 4 P at 2.37 Å. At a charge of 0, it has 4 P at 2.51 Å, where Ga had 4 P at 2.37 Å.", "At a charge of −2 it or the atoms near it can rearrange, but the best such structure that was found misses being stable by 0.32 eV where it comes nearest: it has 3 P at 2.46 to 2.54 Å, where Ga had 4 P at 2.37 Å (of which 1 P is now 3.14 Å away), and lies 0.8 Å off the site.", "These energies put the crystal 3 meV per atom above its competing phases of other formulas, which is within the functional's error, so it is taken as level with them, which narrows the chemical potentials' range or fixes them.", "At a charge of 0 the defect can capture a hole from the valence-band top, which frees 1.30 eV. The atoms then move, by 1.2 amu^½ Å in mass-weighted distance, and give 0.18 eV to phonons, so the emission peaks at 1.12 eV. Of that relaxation, 0.04 eV is the correction for the cell's size, mostly for the ions' polarisation beyond it. The motion and its forces are only those within the cell. By the forces that set off that motion, the phonons' mean energy is 41 meV, and so the Huang–Rhys factor is 4.3. That makes the band 0.20 eV wide at half its height in the cold, and 0.25 eV at 300 K. The two states' parabolas cross 1.8 eV up, which is the classical barrier to capture without light. Any error in HSE06's gap passes into these energies. Stiff modes rule the phonons' mean energy, so the Huang–Rhys factor is a lower bound. In our tests of an earlier version of this method in GaN, emission peaks were 0.15 to 0.9 eV too low, or 4 to 26% of its gap.", "With the Fermi level less than 0.23 eV above the valence-band top its energy is below zero, so it would form until it had pushed the Fermi level back.", "The chemical potentials rest on energies at 0 K in r²SCAN, by our DFT code, of the elements, the host and any competing phases, each relaxed within its symmetry and searched for lower magnetic states in small cells. Those phases were picked from lists of known and predicted crystals by earlier calculations and learned potentials' estimates, so one may have been missed. Unmeasured cells that seem to be only the host with a little of the guest weren't counted."], "on HSE06": ["Our DFT code then relaxed the perfect cell and five of the defect's structures in HSE06, on the same lattice. The perfect cell's atoms hardly moved. The valence-band top and the gap of 2.31 eV are HSE06's by our DFT code for the crystal's own cell, whose atoms were relaxed likewise, but on a k-mesh and with its symmetry kept. That hardly changed the gap.", "At each structure's end our DFT code searched for a lower electronic state, with the net spin free. The atoms were held in that search, so it can miss a state that is lower only once they have moved. For the states that count it found none more than 0.03 eV lower.", "With r²SCAN, VASP also relaxed the states that are stable or nearly so in a larger supercell, of 96 atoms whose images lie 13.4 Å apart, and corrected them likewise. That changed their energies by +0.01 eV at +2, −0.03 eV at +1, −0.05 eV at 0, −0.05 eV at −1 and +0.03 eV at −2. HSE06 wasn't run in that cell, and its energies at those charges are given the same changes. Any other charge takes the change of the nearest one that was repeated.", "As the Fermi level rises through the gap, the defect's charge goes from +2 to +1, then 0. (+2/+1) lies 0.89 eV above the valence-band top and 1.41 eV below the conduction-band bottom. (+1/0) lies 1.33 eV above the valence-band top and 0.97 eV below the conduction-band bottom. No negative state was found to be stable in the gap (though the crossing (0/−1) lies only 0.11 eV inside the conduction band).", "Counting from the valence-band top, the study from r²SCAN's energies, in the same gap, has (+2/+1) at 0.80 eV; (+1/0) at 1.30 eV.", "At a charge of +2, it has 4 P at 2.35 Å, where Ga had 4 P at 2.37 Å. At a charge of +1, with one unpaired electron and 65% of the atoms' spin on four P and one As, it has 4 P at 2.42 Å, where Ga had 4 P at 2.37 Å. At a charge of 0, it has 4 P at 2.49 Å, where Ga had 4 P at 2.37 Å.", "At a charge of −2 it can rearrange, but the best such structure that was found misses being stable by 0.27 eV where it comes nearest: it has 3 P at 2.45 to 2.54 Å, where Ga had 4 P at 2.37 Å (of which 1 P is now 3.14 Å away), and lies 0.8 Å off the site.", "The defect's own relaxation in HSE06 gained 0.00 eV at +2, 0.00 eV at +1, 0.00 eV at 0, 0.01 eV at −1 and 0.01 eV at −2.", "At a charge of 0 the defect can capture a hole from the valence-band top, which frees 1.33 eV. The atoms then move, by 1.1 amu^½ Å in mass-weighted distance, and give 0.19 eV to phonons, so the emission peaks at 1.14 eV. Of that relaxation, 0.05 eV is the correction for the cell's size, mostly for the ions' polarisation beyond it. The motion and its forces are only those within the cell. By the forces that set off that motion, the phonons' mean energy is 44 meV, and so the Huang–Rhys factor is 4.4. That makes the band 0.21 eV wide at half its height in the cold, and 0.26 eV at 300 K. The two states' parabolas cross 1.7 eV up, which is the classical barrier to capture without light. Any error in HSE06's gap passes into these energies. Stiff modes rule the phonons' mean energy, so the Huang–Rhys factor is a lower bound. This hybrid's light, as it's calculated here, wasn't checked against measurement."], "on DD-RSH-CAM": ["Our DFT code then relaxed the perfect cell and five of the defect's structures in DD-RSH-CAM, on the same lattice. The perfect cell's atoms moved by up to 0.01 Å, which gained 0.01 eV, and the defect's structures were given the same moves beforehand. The valence-band top and the gap of 2.46 eV are DD-RSH-CAM's by our DFT code for the crystal's own cell, whose atoms were relaxed likewise, but on a k-mesh and with its symmetry kept. That widened the gap by 0.01 eV. DD-RSH-CAM's share of exact exchange falls from 100% at short range to 13% at long range, which is the inverse of the crystal's electronic permittivity, and is half way between at 0.4 Å.", "At each structure's end our DFT code searched for a lower electronic state, with the net spin free. The atoms were held in that search, so it can miss a state that is lower only once they have moved. For the states that count it found none more than 0.03 eV lower.", "With r²SCAN, VASP also relaxed the states that are stable or nearly so in a larger supercell, of 96 atoms whose images lie 13.4 Å apart, and corrected them likewise. That changed their energies by +0.01 eV at +2, −0.03 eV at +1, −0.05 eV at 0, −0.05 eV at −1 and +0.03 eV at −2. DD-RSH-CAM wasn't run in that cell, and its energies at those charges are given the same changes. Any other charge takes the change of the nearest one that was repeated.", "As the Fermi level rises through the gap, the defect's charge goes from +2 to +1, then 0. (+2/+1) lies 1.04 eV above the valence-band top and 1.42 eV below the conduction-band bottom. (+1/0) lies 1.48 eV above the valence-band top and 0.98 eV below the conduction-band bottom. No negative state was found to be stable in the gap (though the crossing (0/−1) lies only 0.04 eV inside the conduction band).", "Counting from the valence-band top, the study from r²SCAN's energies, in HSE06's gap of 2.3 eV, has (+2/+1) at 0.80 eV; (+1/0) at 1.30 eV. That puts (+2/+1) 1.51 eV and (+1/0) 1.01 eV below HSE06's conduction-band bottom.", "At a charge of +2, it has 4 P at 2.34 Å, where Ga had 4 P at 2.38 Å. At a charge of +1, with one unpaired electron and 64% of the atoms' spin on four P and one As, it has 4 P at 2.43 Å, where Ga had 4 P at 2.38 Å. At a charge of 0, it has 4 P at 2.49 Å, where Ga had 4 P at 2.38 Å.", "At a charge of −2 it can rearrange, but the best such structure that was found misses being stable by 0.17 eV where it comes nearest: it has 3 P at 2.45 to 2.53 Å, where Ga had 4 P at 2.38 Å (of which 1 P is now 3.11 Å away), and lies 0.8 Å off the site.", "The defect's own relaxation in DD-RSH-CAM gained 0.01 eV at +2, 0.00 eV at +1, 0.01 eV at 0, 0.01 eV at −1 and 0.02 eV at −2.", "At a charge of +2 the defect can capture an electron from the conduction-band bottom, which frees 1.42 eV. The atoms then move, by 1.2 amu^½ Å in mass-weighted distance, and give 0.22 eV to phonons, so the emission peaks at 1.20 eV. Of that relaxation, 0.05 eV is the correction for the cell's size, mostly for the ions' polarisation beyond it. The motion and its forces are only those within the cell. By the forces that set off that motion, the phonons' mean energy is 43 meV, and so the Huang–Rhys factor is 5.2. That makes the band 0.23 eV wide at half its height in the cold, and 0.28 eV at 300 K. The two states' parabolas cross 1.6 eV up, which is the classical barrier to capture without light. Any error in DD-RSH-CAM's gap passes into these energies. Stiff modes rule the phonons' mean energy, so the Huang–Rhys factor is a lower bound. This hybrid's light, as it's calculated here, wasn't checked against measurement."]}, "run_times": ["HSE06 single point, with a search for lower states, in our DFT code, 2 runs (48 atoms): 61 to 144 s each on 8 vCPUs (AMD EPYC).", "HSE06 relaxation, with a search for lower states, in our DFT code, 6 runs (48 atoms): 26 to 350 s each on 8 vCPUs (AMD EPYC, Intel Xeon).", "HSE06 band edges of the host in our DFT code (8 atoms): 6 s on 16 vCPUs (AMD EPYC).", "HSE06 relaxation of the host's own cell in our DFT code (8 atoms): 13 s on 8 vCPUs (AMD EPYC).", "HSE06 band edges of the host in our DFT code (8 atoms): 11 s on 8 vCPUs (AMD EPYC).", "DD-RSH-CAM single point, with a search for lower states, in our DFT code, 2 runs (48 atoms): 70 to 156 s each on 8 vCPUs (AMD EPYC).", "DD-RSH-CAM relaxation, with a search for lower states, in our DFT code, 6 runs (48 atoms): 40 to 495 s each on 8 vCPUs (AMD EPYC, Intel Xeon).", "DD-RSH-CAM band edges of the host in our DFT code (8 atoms): 5 s on 16 vCPUs (AMD EPYC).", "DD-RSH-CAM relaxation of the host's own cell in our DFT code (8 atoms): 17 s on 8 vCPUs (AMD EPYC).", "DD-RSH-CAM band edges of the host in our DFT code (8 atoms): 25 s on 8 vCPUs (Intel Xeon).", "HSE06 single point of a reference in our DFT code, 2 runs (2 to 4 atoms): 23 to 28 s each on 8 vCPUs (AMD EPYC).", "r²SCAN single point, with a search for lower states, in our DFT code, 4 runs (48 atoms): 30 to 102 s each on 8 vCPUs (AMD EPYC, Intel Xeon).", "r²SCAN single point of a reference in our DFT code, 2 runs (2 to 4 atoms): 4 to 5 s each on 8 vCPUs (AMD EPYC).", "G₀W₀ of the host in our DFT code (8 atoms): 8 s on 16 vCPUs (AMD EPYC).", "G₀W₀ of a doped supercell in our DFT code, 2 runs (48 atoms): 90 to 109 s each on 16 vCPUs (AMD EPYC, Intel Xeon)."]}